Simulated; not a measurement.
{"formula": "C3H6N4O3", "space_group": "C2/c", "property": "band gap", "method": {"name": "HSE06, without phonons or spin–orbit coupling, but for the values that name the coupling", "program": "dft", "known_error": "In our tests on crystals of molecules or rare-gas atoms, HSE06's gap was 2 to 4.6 eV narrower than our G₀W₀'s and 3.8 narrower than one measured band gap, though 0.3 above one edge of absorption."}, "notes": ["Coordinates of k are in the reciprocal axes of the conventional cell."], "structure": {"cell": {"a": 7.021, "b": 7.061, "c": 20.921, "beta": 92.83}, "sites": [["C", "8f", 0.0068, 0.2005, 0.1256], ["C", "8f", 0.0907, 0.0877, 0.9373], ["C", "8f", 0.168, 0.4141, 0.2054], ["H", "8f", 0.0256, 0.4289, 0.6354], ["H", "8f", 0.1442, 0.057, 0.6216], ["H", "8f", 0.1356, 0.3041, 0.7005], ["H", "8f", 0.1799, 0.4197, 0.0015], ["H", "8f", 0.1889, 0.1267, 0.2018], ["H", "8f", 0.2707, 0.1341, 0.4574], ["O", "8f", 0.0498, 0.2573, 0.9448], ["O", "8f", 0.1068, 0.3137, 0.3992], ["O", "8f", 0.2334, 0.0869, 0.7432], ["N", "8f", 0.0241, 0.0145, 0.1069], ["N", "8f", 0.1, 0.4285, 0.6782], ["N", "8f", 0.1327, 0.2408, 0.1763], ["N", "8f", 0.2351, 0.0008, 0.9679]], "relaxed_in": "r²SCAN+rVV10", "starting_structure": "a measured one from the Crystallography Open Database"}, "values": {"band_gap_eV": 5.88, "gap_type": "direct", "valence_top_at": "zone-boundary point k = (0, 1, 0)", "conduction_bottom_at": "zone-boundary point k = (0, 1, 0)", "least_direct_gap_eV": 5.88, "band_gap_with_spin_orbit_eV": 5.88}, "ground_state": {"method": "r²SCAN+rVV10", "program": "dft", "energy_above_hull_meV_per_atom": 5, "band_gap_eV": 4.79, "magnetic_order": "none"}, "notes_on_the_results": {"notes": ["Spin–orbit coupling doesn't change the gap in r²SCAN on this structure, and so is taken not to change HSE06's.", "The remaining notes are on the crystal's structure and ground state.", "Its volume ends 7% smaller than in the measured structure from which it began. The calculation leaves out thermal and zero-point expansion."]}, "run_times": {"this_property": ["HSE06 single point with band energies (64 atoms, 15 k-points, bands at 5 k-points): 28 s on 16 vCPUs (Intel Xeon).", "r²SCAN single point, 2 runs (64 atoms): 6 s (25 k-points) and 11 s (100 k-points) on 16 vCPUs.", "r²SCAN single point with band energies, 3 runs (64 atoms, 25 k-points): from 13 s (bands at 45 k-points) to 20 s (bands at 54 k-points) on 16 vCPUs, summing to 48 s.", "r²SCAN+SOC single point with band energies (64 atoms, 25 k-points, with a search for the band edges over many further k-points): 19 s on 16 vCPUs (AMD EPYC).", "Together these used 30 vCPU-minutes.", "Of these, the runs added for a study of the band edges with spin–orbit coupling (methods run: r²SCAN, r²SCAN+SOC) used 22 vCPU-minutes.", "A calculation may also rest on runs that weren't added for it."]}}